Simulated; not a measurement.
{"fragment": "SiH2Br", "formula": "SiH2Br", "face": "Mo(321)", "about": "Part of a network of reactions for the thermal atomic layer deposition of Mo on itself. The slab was cut from the crystal at rev-vdW-DF2's lattice (a = 3.149 Å), and is 8.2 Å thick, with its lowest 45% of atoms held. It has narrow (110) terraces, between close-packed steps. In rev-vdW-DF2's tests of this slab with Cl, CO and an adatom, a finer k-mesh than the energies' moved an energy of adsorption by up to 0.02 eV (0.9%), a wider cell (where the site was the same) by 0.010 eV (0.5%), and more held layers by 0.007 eV (0.4%), where the percentages are of those energies' mean size.", "method": "Plane-wave PAW DFT. rev-vdW-DF2 made the structures and vibrations, from starts that learned potentials proposed, and r²SCAN+rVV10, optB88-vdW and RPBE are single points on those structures. optB88-vdW is close kin to rev-vdW-DF2, so their agreement shows little, and RPBE has no dispersion, so it binds large fragments too weakly. A star marks what is adsorbed. Each fragment is alone in its cell on a clean face, where a film that grows is crowded and rough. Energies are electronic, with no zero-point energy unless they say so. The slab is Mo66, with its lowest 30 atoms held, in a cell of 1.11 nm² by 22.5 Å, with a dipole correction. Its k-mesh is 2×2 shifted for structures and 3×3 for energies, which are extrapolated from a Gaussian smearing of 0.2 eV. Each energy had a search for lower electronic states. rev-vdW-DF2's also tested for a magnet, and the other methods have spin only where it found one. Free molecules and solids were relaxed in rev-vdW-DF2 too, in cells and meshes of their own, and each method has one cutoff for them and the slab. Atoms count as bonded within 1.22 times the sum of their covalent radii plus 0.1 Å, and hollows of different stacking aren't told apart. Wavenumbers are with the slab held still, so by the reduced mass the stretch of a bond to one of its atoms is too low, by up to about half where that atom is much the lighter.", "search": "The learned potential PET-MAD relaxed 40 starts, which were made by docking it at random sites. It then tried 16 changes to the lowest. Another learned potential relaxed 96 more starts. DFT relaxed 2 of the proposed structures.", "known_errors": ["Against 9 binding energies of H, O and small molecules on Ru, Rh and Ir, derived from measurements, the mean absolute error was 0.33 eV (29% of the mean size) in rev-vdW-DF2, 0.49 (43%) in r²SCAN+rVV10, 0.33 (29%) in optB88-vdW and 0.29 (25%) in RPBE. In rev-vdW-DF2, all of them were too strong. RPBE's error is mostly that of NH₃ and two alkanes, which it binds too weakly or not at all. In rev-vdW-DF2, 7 differences between them of over 0.2 eV (0.61 on average) were 25% off, and 100% had the right sign. So rev-vdW-DF2 missed our pass mark (0.2 eV and 25%, with differences under 50% off and 85% right in sign). Trends between faces are barely tested. No measured case had a halogen, a precursor or a large ligand, or was on Mo or a compound.", "A random 75 early fragments were searched again, about three times as hard and from another seed. In rev-vdW-DF2 that found a state over 0.1 eV lower (3% of a mean formation energy) in 6 of them, by at most 0.8 eV. The larger ones among them had had about 50 to 65 starts on PET-MAD, where later ones have 112."], "first_starts_that_became_something_else_on_PET-MAD": {"Br* + 2 H* + Si*": 15, "SiH2* + Br*": 10, "SiH* + Br* + H*": 9, "SiHBr* + H*": 2}, "formation_energy_eV": {"reaction": "SiH4(g) + HBr(g) → SiH2Br* + 1.5 H2(g)", "rev-vdW-DF2": -3.28, "r²SCAN+rVV10": -3.55, "optB88-vdW": -3.12, "RPBE": -2.38, "range": "1.17 eV, 38% of their mean size (0.43 eV without RPBE)", "signs": "agree"}, "in_rev-vdW-DF2": {"bonded": "Si to 3 Mo; H to 1 Mo (×2); Br to 1 Mo", "bonds_to_the_slab_Å": {"Si1–Mo(s)": [2.45, 2.56, 2.58], "H2–Mo(s)": [2.0], "H3–Mo(s)": [1.99], "Br4–Mo(s)": [2.77]}, "own_bonds_Å": {"Si1–H2": 1.63, "Si1–H3": 1.64, "Si1–Br4": 2.43}, "bader_charge_e": -0.66, "bader_charges_e": {"Si1": 1.07, "H2": -0.58, "H3": -0.56, "Br4": -0.58}, "work_function_eV": {"clean": 4.45, "with_it": 4.49}, "d_band_centre_of_the_bonded_atoms_when_clean_eV": -0.18, "largest_move_of_a_slab_atom_Å": 0.13, "wavenumbers_cm-1": "38 59 86 193 203 332 351 560 780 1083 1386 1403", "poses_and_their_eV_above_it_on_the_structures_mesh": [["Si to 3 Mo; H to 1 Mo (×2); Br to 1 Mo", 0.0], ["Si to 5 Mo; H to 1 Mo (×2); Br to 1 Mo", 0.06]], "structure_Å": "Si1 0.00 0.00 0.83; H2 -1.49 -0.09 1.49; H3 0.27 1.57 1.21; Br4 0.94 -1.72 2.27; Mo(s) 0.01 -0.56 -1.56; Mo(s) 0.96 1.88 -0.63; Mo(s) -2.07 -1.30 0.01; Mo(s) 0.07 -3.19 0.09"}, "run_times": ["a search for a fragment's poses with the learned potential PET-MAD (70 atoms): 162 s on 16 vCPUs (AMD EPYC).", "relaxations with a learned potential, and not DFT (70 atoms): 14 s on one shared H100.", "rev-vdW-DF2 relaxation of a slab, 3 runs (66 to 70 atoms): 29 to 286 s each on 16 vCPUs (AMD EPYC, Intel Xeon).", "rev-vdW-DF2 single point on a slab, with a search for lower electronic states, 4 runs (66 to 70 atoms): 15 to 453 s each on 16 vCPUs (AMD EPYC, Intel Xeon).", "r²SCAN+rVV10 single point on a slab, with a search for lower electronic states, 2 runs (66 to 70 atoms): 109 to 126 s each on 16 vCPUs (AMD EPYC).", "optB88-vdW single point on a slab, with a search for lower electronic states, 2 runs (66 to 70 atoms): 31 to 45 s each on 16 vCPUs (AMD EPYC).", "RPBE single point on a slab, with a search for lower electronic states, 2 runs (66 to 70 atoms): 29 to 45 s each on 16 vCPUs (AMD EPYC).", "rev-vdW-DF2 force constants of an adsorbate by finite differences in the DFT code (70 atoms): 601 s on 16 vCPUs (Intel Xeon)."]}